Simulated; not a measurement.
{"formula": "CrSb2", "space_group": "Pnnm", "property": "a calculation that gave no result", "of": {"calculation": "magnetocrystalline anisotropy", "settings": {"functional": "r2SCAN", "self-consistent": false}}, "method": {"name": "magnetocrystalline anisotropy, for the crystal as relaxed in r²SCAN", "program": "dft"}, "notes": ["The remaining notes are on the crystal's structure and ground state.", "r²SCAN puts the magnetic metals Cr, Fe and Co too low in energy beside many of their compounds, so one that has been made can seem unstable, most of all where that element is among its competing phases.", "r²SCAN can give a metal moments that are too large, or that the real one lacks, and can choose the wrong order.", "r²SCAN's large moments on Cr made several metals' volumes over 5% too large in our tests."], "caution": "The crystal's structure or ground state is in some doubt; see the notes after the results.", "structure": {"cell": {"a": 6.085, "b": 6.952, "c": 3.323}, "sites": [["Cr", "2a", 0, 0, 0], ["Sb", "4g", 0.1767, 0.3648, 0]], "relaxed_in": "r²SCAN", "starting_structure": "a measured one from the Crystallography Open Database"}, "ground_state": {"method": "r²SCAN", "program": "dft", "energy_above_hull_meV_per_atom": 16, "magnetic_order": "antiferromagnetic"}, "notes_on_the_results": {"notes": ["The anisotropy is not settled, since spin–orbit coupling cants the spins or mixes the levels too strongly for second variation to hold. Second variation gives K = 43.87 MJ/m³, which isn't given as a value. Spin–orbit coupling is added to the collinear state by second variation. In r²SCAN the spin moments within atomic spheres are Cr ±3.09, Sb ±0.06 μB. The finest k-mesh has 1,200 points, with 157 empty bands and a smearing of 0.1 eV.", "The remaining notes are on the crystal's structure and ground state.", "In its magnetic order, a distortion strains the crystal by up to 0.3% and shifts atoms by up to 0.02 Å, which is averaged out in the structure that is given."]}, "run_times": {"this_calculation": ["r²SCAN single point with force-theorem magnetic anisotropy, 2 runs (12 atoms, 150 k-points, spin-polarised): 77 s and 3.7 min (1,200-point k-mesh for the non-self-consistent bands) on 16 vCPUs.", "pymatgen, Ewald sums of magnetic dipoles: 1 s on 4 vCPUs (AMD EPYC).", "Together these used 79 vCPU-minutes."]}}